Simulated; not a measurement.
{"formula": "BiSb7", "space_group": "Pm", "property": "Mössbauer parameters", "of": {"nucleus": "121Sb"}, "method": {"name": "r²SCAN+rVV10", "program": "dft", "known_error": "In our tests its isomer shifts missed 16 measured ones by 0.5 mm/s on average, and its quadrupole couplings missed 83 measured ones of various elements, three of them Sb's, by 10% in the median."}, "notes": ["The parameters are for atoms at rest. Velocities are for the γ ray of 37.13 keV. The coupling is eQVzz, for the ground level's tabulated quadrupole moment Q of −543 mb (Stone, IAEA, INDC(NDS)-0833, 2021). A site's number counts its element's sites in the structure's order.", "The isomer shift is against InSb, from the density at the nucleus by a straight line that is fitted to the measured shifts of 16 sites. In our tests that line put InSb itself at +0.47 mm/s, and not at zero. How well it ranks similar crystals hasn't been tested.", "Spin–orbit coupling is left out, which can move the gradients at and beside Bi and Sb. In our tests it moved some heavy elements' by next to nothing, and Bi's in Bi₂Se₃ by over half.", "Where the asymmetry is near 1, the signs and Vzz's axis say little."], "structure": {"cell": {"a": 6.314, "b": 4.352, "c": 9.16, "beta": 93.98}, "sites": [["Bi", "1a", 0, 0, 0], ["Sb", "1a", 0.0042, 0, 0.5031], ["Sb", "1a", 0.468, 0, 0.5347], ["Sb", "1a", 0.4765, 0, 0.0381], ["Sb", "1b", 0.5038, 0.5, 0.7478], ["Sb", "1b", 0.5065, 0.5, 0.2513], ["Sb", "1b", 0.9661, 0.5, 0.7763], ["Sb", "1b", 0.9688, 0.5, 0.2901]], "relaxed_in": "r²SCAN+rVV10", "starting_structure": "a calculated one from the Open Quantum Materials Database"}, "values": {"sites": {"Sb1": {"isomer_shift_mm_per_s": -2.86, "quadrupole_coupling_mm_per_s": 2.64, "Vzz_1e21_V_per_m2": -6.02, "asymmetry": 0.34, "Vzz_axis": "at 47° to its shortest bond (to Sb)"}, "Sb2": {"isomer_shift_mm_per_s": -2.56, "quadrupole_coupling_mm_per_s": 2.82, "Vzz_1e21_V_per_m2": -6.43, "asymmetry": 0.07, "Vzz_axis": "at 57° to its shortest bond (to Sb)"}, "Sb3": {"isomer_shift_mm_per_s": -2.45, "quadrupole_coupling_mm_per_s": 3.59, "Vzz_1e21_V_per_m2": -8.19, "asymmetry": 0.6, "Vzz_axis": "at 76° to its shortest bond (to Sb)"}, "Sb4": {"isomer_shift_mm_per_s": -2.7, "quadrupole_coupling_mm_per_s": 2.97, "Vzz_1e21_V_per_m2": -6.78, "asymmetry": 0.09, "Vzz_axis": "at 58° to its shortest bond (to Sb)"}, "Sb5": {"isomer_shift_mm_per_s": -2.72, "quadrupole_coupling_mm_per_s": 2.82, "Vzz_1e21_V_per_m2": -6.43, "asymmetry": 0.01, "Vzz_axis": "at 61° to its shortest bond (to Sb)"}, "Sb6": {"isomer_shift_mm_per_s": -2.4, "quadrupole_coupling_mm_per_s": -2.19, "Vzz_1e21_V_per_m2": 5.0, "asymmetry": 0.95, "Vzz_axis": "at 22° to its shortest bond (to Sb)"}, "Sb7": {"isomer_shift_mm_per_s": -2.41, "quadrupole_coupling_mm_per_s": 3.13, "Vzz_1e21_V_per_m2": -7.14, "asymmetry": 0.12, "Vzz_axis": "at 64° to its shortest bond (to Sb)"}}, "mean_isomer_shift_mm_per_s": -2.59}, "ground_state": {"method": "r²SCAN+rVV10", "program": "dft", "energy_above_hull_meV_per_atom": 6, "magnetic_order": "none"}, "notes_on_the_results": {"notes": ["By Löwdin's projections, Sb3's valence shell holds 1.78 s and 3.24 p electrons, of which the p orbital along the axis of Vzz holds 1.14 electrons, and the two across it 1.05 each on average; Sb4's valence shell holds 1.79 s and 3.17 p electrons, of which the p orbital along the axis of Vzz holds 1.12 electrons, and the two across it 1.02 each on average; Sb7's valence shell holds 1.78 s and 3.23 p electrons, of which the p orbital along the axis of Vzz holds 1.14 electrons, and the two across it 1.04 each on average. These counts move charge from anions to cations, so they compare only between sites with like neighbours, and to about 0.03 electron. In our tests an imbalance of under 0.2 electron followed the gradient poorly. In a few test crystals an s electron was worth about −19 mm/s of shift, and a p electron +1."]}, "run_times": {"this_property": ["r²SCAN+rVV10 single point with electric field gradients, 2 runs (8 atoms): 30 s (800 k-points) and 50 s (1,540 k-points) on 16 vCPUs (AMD EPYC).", "r²SCAN+rVV10 single point (8 atoms, 360 k-points): 31 s on 16 vCPUs (AMD EPYC).", "Together these used 30 vCPU-minutes."]}}